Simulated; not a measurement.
{"formula": "ScInSn2", "space_group": "P4/mmm", "property": "plasma frequency and Fermi velocity", "method": {"name": "r²SCAN", "program": "The DFT code and BoltzTraP2 26.3.1", "known_error": "In our tests on 28 metals, its plasma frequencies missed the measured ones by 13% in the median and were mostly too high, most of all in the magnets Fe and FeSn, at 1.7 and 2.6 times the measured."}, "notes": ["BoltzTraP2 interpolated the bands from 1320 irreducible k-points. The sums over the Fermi surface are at 300 K, without spin–orbit coupling. The plasma frequency is Drude's, unscreened. All electrons are taken to have one mean free path λ, which isn't calculated. Correlations that make electrons heavier are left out.", "The remaining notes are on the crystal's structure and ground state.", "r²SCAN puts grey tin, the reference for Sn, about 0.1 eV per atom too far below white tin, the metal (against the real difference in Mehl et al., arXiv:2010.07168). So a metal's formation energy can be about 0.1 eV too high for each Sn atom, as our fit to measured intermetallics also finds, with a wide scatter. That changes its energy above the hull only where elemental Sn is a competing phase."], "structure": {"cell": {"a": 4.659, "c": 4.382}, "sites": [["Sc", "1a", 0, 0, 0], ["In", "1c", 0.5, 0.5, 0], ["Sn", "2e", 0, 0.5, 0.5]], "relaxed_in": "r²SCAN", "starting_structure": "a calculated one from the Alexandria database"}, "values": {"plasma_frequency_eV": 6.71, "rms_fermi_velocity_1e5_m_per_s": 9.63, "resistivity_times_mean_free_path_1e-16_ohm_m2": 11.2, "lowest_plasma_frequency_eV": 6.68, "highest_plasma_frequency_eV": 6.73, "resistivity_times_mean_free_path_along_best_axis_1e-16_ohm_m2": 11.0, "resistivity_times_mean_free_path_along_worst_axis_1e-16_ohm_m2": 11.6}, "ground_state": {"method": "r²SCAN", "program": "dft", "energy_above_hull_meV_per_atom": 83, "magnetic_order": "none"}, "notes_on_the_results": {"notes": ["The plasma frequency is 6.73 eV in the ab plane and 6.68 along c, with a root mean square of 6.71. On their own k-mesh, these sums have 0.44 states per eV and atom at the Fermi level.", "The resistivity times λ is 11.0 × 10⁻¹⁶ Ω m² in the ab plane and 11.6 along c, with a harmonic mean of 11.2."]}, "run_times": {"this_property": ["r²SCAN single point with band energies, 6 runs (4 atoms, 432 k-points): from 11 s (bands at 84 k-points) to 21 s (bands at 320 k-points) on 4 vCPUs (Intel Xeon), summing to 95 s.", "r²SCAN single point with band energies (4 atoms, 432 k-points, bands at 1,320 k-points): 16 s on 16 vCPUs (Intel Xeon).", "BoltzTraP2, band interpolation and Boltzmann transport, 4 runs (4 atoms, 3 bands): from 9 s (498 irreducible k-points) to 21 s (1,320 irreducible k-points) on 4 vCPUs (AMD EPYC), summing to 50 s.", "Together these used 14 vCPU-minutes."]}}